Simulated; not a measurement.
{"formula": "KH2Cl3", "space_group": "C2/c", "property": "Bader charges", "method": {"name": "r²SCAN, with Bader's analysis of the density", "program": "our DFT code", "known_error": "In our tests on over 100 crystals, our DFT code's and VASP's mean charges of an element differed by 0.01 e in the median, and by about 0.3 e at most, in perchlorates, where our DFT code's match a calculation with all the electrons."}, "notes": ["Sites are numbered by element in the order of the structure's list, and are given only where an element's atoms differ by 0.05 e or more.", "A Bader charge is not an oxidation state: in a salt it's usually smaller, and in an alloy it also counts how the atoms share the space.", "Our own script averages the atoms' charges, and gives any maximum of the density on a bond between two like atoms of a non-metal or metalloid to those atoms.", "The remaining notes are on the crystal's structure and ground state.", "The gap of a halide in r²SCAN is typically 25 to 35% too narrow, by our tests."], "values": {"mean_charges_e": {"K": 0.89, "H": 0.4, "Cl": -0.56}, "charges_of_unlike_sites_e": {"Cl1": -0.67, "Cl2": -0.51}, "mean_basin_volumes_Å3": {"K": 22.5, "H": 3.0, "Cl": 35.1}}, "structure": {"cell": {"a": 10.781, "b": 7.786, "c": 6.987, "beta": 113.14}, "sites": [["K", "4e", 0, 0.2338, 0.25], ["H", "8f", 0.1202, 0.3234, 0.7225], ["Cl", "4e", 0, 0.8337, 0.25], ["Cl", "8f", 0.1957, 0.4404, 0.6678]], "relaxed_in": "r²SCAN", "starting_structure": "a calculated one from the Alexandria database"}, "ground_state": {"method": "r²SCAN", "program": "our DFT code", "energy_above_hull_meV_per_atom": 11, "magnetic_order": "none"}, "run_times": {"this_property": ["Our DFT code, r²SCAN single point with Bader charges (12 atoms, 144 k-points): 7 s on 4 vCPUs (AMD EPYC)."]}}